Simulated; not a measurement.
{"formula": "Ba3SnO", "space_group": "Pm-3m", "property": "phonon-limited electrical resistivity", "method": {"name": "An attempt at harmonic phonons and their coupling to the electrons by linear response in PBEsol, with spin–orbit coupling", "program": "dft", "known_error": "In our tests on 16 heavy metals it gave 0.6 to 1.3 times the measured resistivities, and typically 0.85 times."}, "notes": ["The second relaxation and the linear response have no dispersion forces.", "The second relaxation has no spin–orbit coupling.", "It's in PBEsol since the DFT code's linear response in r²SCAN doesn't take spin–orbit coupling."], "caution": "The crystal's structure or ground state is in some doubt; see the notes after the results.", "values": {"resistivity_300K_microohm_cm": null}, "structure": {"cell": {"a": 5.436}, "sites": [["Ba", "3c", 0, 0.5, 0.5], ["Sn", "1a", 0, 0, 0], ["O", "1b", 0.5, 0.5, 0.5]], "relaxed_in": "r²SCAN+rVV10", "starting_structure": "a measured one from the Crystallography Open Database"}, "ground_state": {"method": "r²SCAN+rVV10", "program": "dft", "energy_above_hull_meV_per_atom": 0, "magnetic_order": "none"}, "notes_on_the_results": {"notes": ["No value is given. In PBEsol it has an imaginary harmonic phonon, of 2.1i meV at q = (0.5, 0.5, 0.5) in the reciprocal axes of the cell that is given. The crystal may distort, or be held by its atoms' own motion, or the functional may be wrong. A mode this small can also come from too few k-points. Over the three modes of that frequency, Ba has 100% of the atoms' mean square displacement. Of the mean square motion between Ba and its nearest neighbours (O), nearly all is across the bonds. There were 2 runs, in which the phonons' mesh, the k-points and the Fermi surface's mesh stood for supercells of the following widths. At 16, 32 and 97 Å, some phonons came out imaginary between the calculated wavevectors. At 19, 37 and 112 Å, a calculated phonon was imaginary, at 2.1i meV. For the linear response, the crystal was first relaxed again in PBEsol, where its volume is 2.5% smaller.", "The remaining notes are on the crystal's structure and ground state.", "The ground state's bands, in r²SCAN+rVV10, touch or overlap only slightly, and that functional can close a real gap."]}, "run_times": {"this_property": ["PBEsol single point, 2 runs (5 atoms): 5 s (54 k-points) and 7 s (9×9×9 k-mesh) on 4 vCPUs (AMD EPYC).", "PBEsol relaxation (5 atoms, 256 k-points, 4 steps): 7 s on 4 vCPUs (AMD EPYC).", "PBEsol+SOC DFPT electron–phonon coupling with its ground state, Boltzmann resistivity and Eliashberg equations, stopped early after an imaginary phonon, 2 runs (5 atoms): 18 min (256 k-points, 32-point q-mesh) and 2.3 h (6×6×6 k-mesh, 3×3×3 q-mesh) on 60 vCPUs (Intel Xeon).", "Together these used 158 vCPU-hours."]}}